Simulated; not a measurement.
{"property": "XPS core-level shifts at a defect", "host": "monoclinic HfO₂", "formula": "HfO2", "space_group": "P2_1/c", "defect": "an interstitial Hf", "symbol": "Hf_i(+2)", "charge": 2, "series": ["Core-level shifts of the host's atoms around native defects in monoclinic HfO₂"], "method": "Every value is calculated by DFT, and not measured, in the plane-wave PAW program VASP 6.6.1. The cell has 144 sites, on a lattice from r²SCAN in our DFT code, with one mean-value k-point, a cutoff of 410 eV and the PAW files Hf_sv_GW and O. The start is the lowest state of this charge in an earlier search of many sites, shapes and spins, in r²SCAN and HSE06. Its relaxation is in the meta-GGA r²SCAN, as a closed shell. That state's bonds, charges and core levels are used to choose at most three atoms, within 5.5 Å of the defect. On that structure, r²SCAN, the screened hybrid HSE06 and the GGA PBEsol give each one's binding energy as the difference of two total energies (ΔSCF), without and with a whole core hole. Its electron leaves the cell, the valence electrons relax, and the atoms and the other core electrons are held. The hole has no spin, and there is no spin–orbit coupling. Such an energy holds a constant of the PAW file, so only its shift is given, from a reference in the same supercell. Our own code aligns each cell with the perfect one by its far atoms' core levels, and takes out the potential of a charged defect's images, as Kumagai and Oba's point charges (Phys. Rev. B 89, 195205) in the crystal's calculated static permittivity. Bader charges are from critic2, with the smooth valence density summed in the whole density's basins, so they can differ from all-electron ones. The warm-ups start from neutral atoms' density, which in a charged cell draws a harmless warning from VASP's mixer (BRMIX).", "definitions": "A positive shift is to a higher binding energy. It's that between two peaks of one sample, with one Fermi level, in the limit of few defects. A defect that moves the Fermi level also moves all the peaks together, which isn't counted. A charged defect's own potential is counted, with no screening by free carriers or by a nearby defect of the other sign. The initial-state part is from the Kohn–Sham core level in the ground state, and the screening part is the rest, which is negative where the electrons screen the hole better than at the reference. The final state is the one that an SCF with a closed shell reached, and there are no satellites, widths or intensities. Few atoms lie beside a dilute defect, so a shift doesn't show that its peak could be seen. A small v is a vacancy.", "lab_check": "This method missed its lab check, whose mark was a mean miss of 25%. On 36 shifts of a host's atom with one or two known bonds changed, r²SCAN's mean miss was 0.63 eV, or 56% of the measured shifts' mean size (59% in HSE06 and 52% in PBEsol). Of the 34 that were measured at 0.3 eV or more, it gave 33 the right sign and 1 almost no shift, but it gave the smaller shift of Si–H in silicon the wrong sign. All are lines of O, C, Si, Ge or As, so no metal's line was checked, and none was measured at a lone defect in a bulk crystal. They are of the same bond at a surface, at an interface or in a film, where its strain, screening and charge differ. Our shift was too large in 13 of the 14 where our defect was charged (mostly O–H), and too small in 15 of the 22 where it was neutral. On 6 shifts between two forms of a guest, mostly in heavily doped or implanted samples, r²SCAN's mean miss was 2.55 eV (89%), with every sign right. Most of that miss is from two shifts in SiO₂ between forms of opposite charge, which it made about 2.5 times too large.", "known_error": "In our tests in r²SCAN, a cell about twice as large moved 35 shifts at 16 charged defects by a mean 0.02 eV (1.5% of their mean size) and at most 0.08, and 12 shifts at 6 neutral ones by a mean 0.04 eV (6%) and at most 0.15, at a deep defect in silicon. A cutoff of 600 eV with harder PAW files for the light elements moved 20 shifts by a mean 0.01 eV (0.7%). Like atoms' core levels in the perfect cells differ by up to 0.04 eV, and mostly by under 0.01, so a shift of under 0.1 eV means little. Searching 47 defects again, with three times the random moves, found a state that was over 0.1 eV lower at 5 of their 154 stable charges (3%), all in oxides.", "notes": ["In our tests on a few gas molecules, this PAW file for Hf, with its frozen core, made Hf 4f shifts from the HfO₂ molecule's line about 0.3 eV (19%) larger than all-electron ΔSCF's in PySCF."], "lines": [{"line": "Hf 4f", "atom": "Hf1", "which": "part of the defect itself, on no site of Hf's own or sharing one", "neighbours_in_r²SCAN": "7 O at 2.11 to 2.47 Å and 2 Hf at 2.55 to 2.78 Å", "Bader_charge_in_r²SCAN_e": 1.95, "against": "the line of Hf in the perfect crystal", "shift_eV": {"r²SCAN": -1.46, "HSE06": -1.65, "PBEsol": -1.21}, "agreement_between_methods": "The three methods agree on the sign. They span 0.44 eV, or 31% of their mean size.", "parts_in_r²SCAN_eV": {"initial_state": -0.84, "screening": -0.62}, "alignment_and_images_included_in_r²SCAN_eV": 0.52, "reference_sites_in_r²SCAN": [{"neighbours": "7 O at 2.04 to 2.25 Å", "Bader_charge_e": 2.65}]}, {"line": "O 1s", "atom": "O2", "which": "the O whose bonds the defect changes most, or one of several such, which is on or near a site of its own, 2.1 Å from the nearest part of the defect", "neighbours_in_r²SCAN": "4 Hf at 2.11 to 2.22 Å", "Bader_charge_in_r²SCAN_e": -1.32, "against": "the line of O on the same kind of site in the perfect crystal", "shift_eV": {"r²SCAN": 0.83, "HSE06": 0.85, "PBEsol": 0.85}, "shift_from_the_mean_line_of_all_its_sites_eV": {"r²SCAN": 0.59, "HSE06": 0.59, "PBEsol": 0.61}, "agreement_between_methods": "The three methods agree on the sign. They span 0.02 eV, or 2% of their mean size.", "parts_in_r²SCAN_eV": {"initial_state": 1.0, "screening": -0.17}, "alignment_and_images_included_in_r²SCAN_eV": 0.51, "reference_sites_in_r²SCAN": [{"share": 0.5, "neighbours": "4 Hf at 2.14 to 2.25 Å", "Bader_charge_e": -1.35, "shift_from_the_mean_eV": 0.24}, {"is_this_atom's": true, "share": 0.5, "neighbours": "3 Hf at 2.04 to 2.14 Å", "Bader_charge_e": -1.29, "shift_from_the_mean_eV": -0.24}]}, {"line": "Hf 4f", "atom": "Hf18", "which": "of the Hf at and around the defect, the one with the largest positive initial-state shift, which is on or near a site of its own, 4.2 Å from the nearest part of the defect", "neighbours_in_r²SCAN": "7 O at 2.05 to 2.26 Å", "Bader_charge_in_r²SCAN_e": 2.66, "against": "the line of Hf in the perfect crystal", "note": "With the hole the far atoms feel only part of the charge that they do of a hole in the perfect crystal (68% in r²SCAN and 68% in PBEsol). So some charge may have fallen towards that hole, or another final state may lie close by, and this shift is less sure.", "shift_eV": {"r²SCAN": 0.33, "HSE06": 0.4, "PBEsol": 0.33}, "agreement_between_methods": "The three methods agree on the sign. They span 0.07 eV, or 20% of their mean size.", "parts_in_r²SCAN_eV": {"initial_state": 0.53, "screening": -0.2}, "alignment_and_images_included_in_r²SCAN_eV": 0.48, "reference_sites_in_r²SCAN": [{"neighbours": "7 O at 2.04 to 2.25 Å", "Bader_charge_e": 2.65}]}], "structure_in_r²SCAN": {"shape": "One Hf lies between the sites, with 7 O at 2.11 to 2.47 Å and 2 Hf at 2.55 to 2.78 Å.", "largest_force_eV_per_Å": 0.03, "triplet_above_the_closed_shell_at_this_structure_and_k_point_eV": 0.42, "nearest_and_most_shifted_atoms": {"columns": "atom, x, y and z (Å from the defect's middle), Bader charge (e), and initial-state shift (eV; Hf 4f and O 1s) from its own site in the perfect crystal, or for one of the defect's own atoms from its reference", "rows": ["Hf1 0.000 0.000 0.000 +1.95 -0.84", "O2 1.133 1.689 -0.558 -1.32 +1.00", "O3 0.631 -1.231 -1.598 -1.32 +0.89", "O4 0.089 -1.811 1.090 -1.32 +0.62", "O5 0.590 0.658 1.954 -1.33 +0.97", "O6 -1.715 1.213 0.506 -1.36 +0.67", "O7 -1.098 0.967 -1.895 -1.37 +0.59", "O8 -2.099 -1.290 0.183 -1.36 +0.77", "Hf9 -1.344 -0.371 2.135 +2.34 -0.32", "Hf10 2.395 0.071 -1.402 +2.48 +0.10", "Hf11 -0.701 -2.676 -0.835 +2.57 +0.21", "Hf12 -0.697 2.797 -0.780 +2.59 +0.25", "O13 2.819 -1.367 0.151 -1.36 +0.43", "Hf14 -2.955 0.063 -1.227 +2.63 +0.31", "Hf15 1.827 2.303 1.372 +2.65 +0.46", "O16 -1.802 -1.525 -2.438 -1.35 +0.24", "O17 -0.395 -1.029 3.815 -1.29 +0.60", "Hf18 1.362 0.056 3.987 +2.66 +0.53"]}, "primitive_cell_Å": ["5.1136 0.0000 -0.0068", "0.0000 5.1816 0.0000", "-0.8647 0.0000 5.2237"], "supercell_matrix": [[-1, 2, -1], [1, 2, 1], [2, -1, -1]], "nearest_image_Å": 12.4}, "run_times": ["r²SCAN relaxation in VASP, with core levels and a triplet's single point (145 atoms): 661 s on 16 vCPUs (Intel Xeon).", "r²SCAN relaxation of the perfect cell in VASP, with core levels and Bader charges (144 atoms): 341 s on 16 vCPUs (AMD EPYC).", "r²SCAN single point in VASP, and its Bader charges in critic2, 2 runs (144 to 145 atoms): 175 to 274 s each on 16 vCPUs (AMD EPYC, Intel Xeon).", "r²SCAN single points without a core hole and with each, in VASP, from a semilocal warm-up, 3 runs (144 to 145 atoms): 580 to 952 s each on 16 vCPUs (AMD EPYC).", "HSE06 single point without a core hole, in VASP, from a semilocal warm-up, 2 runs (144 to 145 atoms): 1,096 to 1,426 s each on 16 vCPUs (AMD EPYC, Intel Xeon).", "HSE06 single point with a core hole, in VASP, from a semilocal warm-up, 6 runs (144 to 145 atoms): 1,254 to 2,197 s each on 16 vCPUs (AMD EPYC, Intel Xeon).", "PBEsol single points without a core hole and with each, in VASP, from a semilocal warm-up, 3 runs (144 to 145 atoms): 370 to 549 s each on 16 vCPUs (AMD EPYC, Intel Xeon).", "PBEsol single point without a core hole, in VASP, from a semilocal warm-up (144 atoms): 222 s on 16 vCPUs (AMD EPYC)."]}